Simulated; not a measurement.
{"formula": "Ba3PdSn2O9", "space_group": "P-3m1", "property": "electric field gradients and quadrupole couplings", "method": {"name": "r²SCAN", "program": "dft", "known_error": "In our tests on 74 crystals, 83 quadrupole couplings of various elements lay typically 10% from the measured ones, and within 25% four times in five, though small ones can be far off."}, "notes": ["The gradients are for atoms at rest. Vzz is the tensor's principal value of largest size. A coupling is the size of eQVzz/h, for the isotope's tabulated quadrupole moment Q (Stone, IAEA, INDC(NDS)-0833, 2021). A site's number counts its element's sites in the structure's order.", "Spin–orbit coupling is left out, which can move the gradients at and beside Sn. In our tests it moved some heavy elements' by next to nothing, and Bi's in Bi₂Se₃ by over half.", "The remaining notes are on the crystal's structure and ground state.", "The gap of an oxide of Zn, Cd, In or tetravalent Sn in r²SCAN is often half the real one."], "structure": {"cell": {"a": 5.794, "c": 7.095}, "sites": [["Ba", "1a", 0, 0, 0], ["Ba", "2d", "1/3", "2/3", 0.3405], ["Pd", "1b", 0, 0, 0.5], ["Sn", "2d", "1/3", "2/3", 0.8332], ["O", "3e", 0.5, 0, 0], ["O", "6i", 0.1651, 0.8349, 0.6661]], "relaxed_in": "r²SCAN", "starting_structure": "a calculated one from the Alexandria database"}, "values": {"sites": {"Ba1": {"Vzz_1e21_V_per_m2": -2.01, "asymmetry": 0.0, "isotope": "137Ba", "quadrupole_coupling_size_MHz": 11.5, "highest_NQR_line_MHz": 5.74}, "Ba2": {"Vzz_1e21_V_per_m2": 1.14, "asymmetry": 0.0, "isotope": "137Ba", "quadrupole_coupling_size_MHz": 6.49, "highest_NQR_line_MHz": 3.25}, "Pd": {"Vzz_1e21_V_per_m2": null}, "Sn": {"Vzz_1e21_V_per_m2": 0.107, "asymmetry": 0.0}, "O1": {"Vzz_1e21_V_per_m2": 11.6, "asymmetry": 0.01, "Vzz_axis": "towards a neighbouring Sn", "isotope": "17O", "quadrupole_coupling_size_MHz": 7.16, "highest_NQR_line_MHz": 2.15}, "O2": {"Vzz_1e21_V_per_m2": 16.8, "asymmetry": 0.01, "Vzz_axis": "along its bonds to Pd and Sn", "isotope": "17O", "quadrupole_coupling_size_MHz": 10.4, "highest_NQR_line_MHz": 3.12}}}, "ground_state": {"method": "r²SCAN", "program": "dft", "energy_above_hull_meV_per_atom": 57, "magnetic_order": "none"}, "notes_on_the_results": {"notes": ["In 10²¹ V/m², Vzz comes out as +1.16 (asymmetry 0.00) at Pd. That isn't given as a value, since it's what is left of large parts that cancel, on which our codes have disagreed.", "By Löwdin's projections, O1's p orbital along the axis of Vzz holds 1.50 electrons, and the two across it 1.78 each on average; O2's p orbital along the axis of Vzz holds 1.40 electrons, and the two across it 1.80 each on average. These counts move charge from anions to cations, so they compare only between sites with like neighbours, and to about 0.03 electron. In our tests such counts followed large changes of a gradient, but not always those of about 10%."]}, "run_times": {"this_property": ["r²SCAN single point with electric field gradients (15 atoms, 243 k-points): 16 s on 4 vCPUs (AMD EPYC).", "r²SCAN single point (15 atoms, 243 k-points): 20 s on 4 vCPUs (AMD EPYC).", "Together these used 2.4 vCPU-minutes."]}}